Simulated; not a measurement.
{"material": "amorphous Zn₄₆In₂₆Si₁₅Mg₁₃ oxide", "nominal_atomic_percent": {"In": 11.4, "Mg": 5.7, "O": 56.14, "Si": 6.58, "Zn": 20.18}, "how_its_cells_were_made": "The learned potential PET-MAD-S 1.6 cooled 6 melts of about 102 atoms (starting temperature 3000 to 3300 K) at 65 to 72 K/ps, with its pressure corrected to DFT's, to 45% of their starting temperature, and then to 300 K in a few ps. VASP, in r²SCAN+rVV10 without spin, then relaxed each glass's atoms and volume at 0 K. Springs kept the hot anions from pairing. So fast a quench leaves more disorder than a real glass has, and the composition may really crystallise or unmix.", "cell": "Number 3 of 6. One cell's values scatter about the glass's.", "atoms_in_the_cell": {"In": 10, "Mg": 5, "O": 54, "Si": 7, "Zn": 20}, "structure": {"method": "A learned potential's quench, last relaxed in r²SCAN+rVV10 by our DFT code.", "cubic_cell_side_angstrom": 10.605, "positions_angstrom": {"In": [[1.22, 1.76, 0.49], [5.28, 6.56, 6.81], [3.56, 0.83, 2.82], [7.02, 7.04, 9.61], [7.06, 9.15, 4.33], [1.5, 8.87, 0.95], [9.99, 9.9, 6.69], [9.31, 9.87, 10.41], [9.9, 0.1, 3.34], [9.07, 7.33, 1.47]], "Mg": [[3.03, 4.93, 7.68], [9.91, 7.32, 8.54], [7.15, 4.31, 1.24], [8.31, 6.97, 6.04], [7.25, 1.56, 9.19]], "O": [[9.01, 9.14, 8.48], [1.68, 3.78, 6.73], [6.0, 8.26, 8.13], [0.23, 1.63, 2.29], [6.05, 10.15, 5.98], [8.02, 0.87, 0.25], [2.25, 5.34, 9.43], [0.93, 0.61, 7.11], [8.1, 5.81, 0.35], [5.61, 5.6, 8.62], [0.43, 9.54, 4.72], [4.34, 1.64, 6.66], [5.64, 0.25, 1.3], [0.64, 4.76, 0.85], [9.45, 3.14, 7.13], [0.26, 7.69, 10.29], [7.08, 3.5, 9.27], [3.18, 1.65, 1.01], [0.69, 3.06, 9.59], [4.4, 3.39, 8.59], [1.01, 8.42, 7.61], [10.15, 9.26, 1.78], [9.83, 3.74, 4.25], [7.08, 2.48, 2.07], [2.47, 7.3, 4.67], [0.1, 6.53, 2.7], [3.0, 9.28, 9.91], [9.41, 1.02, 5.32], [5.47, 8.7, 3.15], [5.19, 7.48, 0.17], [7.82, 0.05, 2.86], [7.5, 4.89, 3.08], [5.31, 4.45, 0.37], [8.11, 0.96, 7.58], [3.4, 9.98, 5.75], [10.34, 5.34, 8.85], [7.71, 8.58, 0.36], [2.29, 1.92, 4.32], [4.06, 4.84, 5.95], [7.27, 2.68, 5.63], [8.2, 6.41, 7.9], [4.95, 1.07, 4.22], [8.15, 7.51, 3.34], [2.39, 6.77, 1.41], [10.05, 6.28, 5.48], [5.39, 0.95, 9.05], [2.72, 9.57, 2.45], [1.96, 4.65, 3.1], [6.5, 6.95, 5.33], [4.55, 6.14, 2.97], [8.4, 8.89, 5.9], [0.64, 10.6, 10.22], [3.42, 7.07, 7.69], [2.82, 1.31, 8.87]], "Si": [[4.23, 1.78, 8.3], [1.33, 5.69, 2.01], [4.72, 0.35, 5.64], [5.6, 4.21, 9.4], [8.52, 1.97, 6.33], [7.11, 0.93, 1.65], [0.82, 4.67, 9.83]], "Zn": [[4.41, 8.27, 9.15], [0.0, 4.44, 5.93], [5.99, 8.84, 1.33], [4.27, 6.01, 1.06], [9.2, 5.53, 3.75], [0.81, 3.02, 3.52], [3.67, 8.05, 3.28], [1.73, 0.35, 5.32], [1.87, 7.28, 9.1], [3.31, 5.51, 4.3], [7.63, 3.14, 3.87], [2.54, 8.25, 6.35], [6.37, 6.43, 3.44], [7.24, 9.61, 7.46], [1.75, 10.21, 8.6], [8.6, 4.54, 8.37], [0.73, 2.41, 7.74], [3.22, 3.08, 5.59], [0.53, 7.58, 4.46], [4.14, 0.33, 10.53]]}}, "density": {"method": "The volume that VASP's r²SCAN+rVV10 gave after the learned potential's quench.", "known_error": "It was 4% from the measured density (root mean square) in 45 oxide glasses and dense films.", "g_per_cm3": 5.07}, "thermal_conductivity": {"method": "Calculated by the harmonic theory of Allen and Feldman, in r²SCAN+rVV10 without spin, by our plane-wave PAW DFT code. That relaxed the cell's atoms again at its volume, to 0.003 eV/Å, and found its force constants by perturbation theory, at 500 eV and Γ. They were interpolated to 4×4×4 wavevectors, with the long-ranged forces of the Born charges. A mode's diffusivity sums its couplings to the others by the heat flux, and we gave that sum's delta function a Gaussian's standard deviation of 1.1 meV, which is four spacings of the lower half of the modes. The modes have Bose–Einstein statistics, and the structure is frozen at every temperature. Anharmonicity, the long free paths of sound waves, any electrons' heat and a film's interfaces are left out.", "known_error": "It usually reads low, and it failed its check on films. For about 55 bulk oxide glasses at room temperature, it gave a median 0.8 of the measured value, and 0.65 to 1.1 for eight in ten. About a quarter of those were measured as diffusivities, which we multiplied by our own heat capacities. For 19 oxide and nitride films the median was 0.8 too, but that range was 0.5 to 1.6, and it predicted the changes between one laboratory's films no better than assuming none. In–Zn and In–Ga–Zn oxides read 0.45 to 0.75, and no oxide of Hf or Zr could be checked. Other temperatures are nearly unchecked, and the cold values can be much lower still, as Si₃N₄'s was at 100 K.", "at_300_k_w_per_m_k": 0.745, "along_x_y_and_z_at_300_k_w_per_m_k": [0.723, 0.717, 0.796], "by_temperature_w_per_m_k": {"100 K": 0.415, "150 K": 0.549, "200 K": 0.64, "250 K": 0.703, "300 K": 0.745, "400 K": 0.798, "500 K": 0.826, "600 K": 0.843}}, "dielectric_response": {"method": "Perturbation theory in r²SCAN+rVV10 by our DFT code, on a shifted 2×2×2 mesh, with the ions' part from the harmonic modes at Γ. One soft mode can dominate that part in a cell.", "known_error": "These weren't themselves checked against measurements. In 356 oxide cells both constants were a median 2% above those of a method in VASP, whose static constant erred by about 25% against measured oxides. That one was 1.6 to 1.8 times too high for five of nine films with much La or Zr, and only 0.4 to 0.6 of the four highest measured constants, those of Nb₂O₅, SrTa₂O₆, LaLuO₃ and a bismuth borate.", "electronic_dielectric_constant": 3.62, "static_dielectric_constant": 14.3, "mean_born_charges_e": {"In": 3.11, "Mg": 2.04, "O": -1.95, "Si": 3.25, "Zn": 2.07}}, "run_times": ["r²SCAN+rVV10 relaxation, perturbation theory with a field and Allen–Feldman sums in our DFT code (96 atoms): 504 s on 16 vCPUs (AMD EPYC)."]}